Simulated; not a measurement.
{"formula": "BaEr2CuO5", "space_group": "Pnma", "property": "a calculation that gave no result", "of": "the electronic and static permittivities, Born charges and optical vibrations at Γ", "method": {"name": "the dielectric response, starting from the crystal as relaxed in r²SCAN+D4", "program": "our DFT code", "in_general": "Perturbation theory gives the electronic permittivity and, except in most magnets, the Born charges. Where it can't take the ground state's functional, another stands in. Harmonic vibrations give the ions' part. Against measurements, r²SCAN's electronic permittivity was typically 5% off (HSE06's 2%), at worst 31% high or 66% low, and the top frequency 3%. Across 120 crystals, r²SCAN's static permittivity was typically 4% off below 20, and 21% above. Our DFT code gives the electrons' response and force constants. A repeat uses VASP. Our own scripts take slopes where runs give only forces or Berry phases, impose symmetry and sum rules, find the modes, and apply Gonze and Lee's formulas.", "caveats": ["Our PAW files hold the 4f electrons of Er in the core, as those of a trivalent ion, so its 4f moments and levels are left out unless a method treats that shell by name."]}, "notes": ["Its times may leave out other runs that it had begun."], "structure": {"cell": {"a": 12.032, "b": 5.604, "c": 7.055}, "sites": [["Ba", "4c", 0.0953, 0.25, 0.0702], ["Er", "4c", 0.212, 0.25, 0.6161], ["Er", "4c", 0.4258, 0.25, 0.8979], ["Cu", "4c", 0.3393, 0.25, 0.2846], ["O", "4c", 0.3989, 0.25, 0.5838], ["O", "8d", 0.0674, -0.0055, 0.6637], ["O", "8d", 0.2275, 0.0035, 0.3575]], "relaxed_in": "r²SCAN+D4", "starting_structure": "a measured one from the Crystallography Open Database"}, "notes_on_the_results": {"notes": ["It was stopped before it finished."]}, "run_times": {"this_calculation": ["Our DFT code, r²SCAN+D4 finite-difference Γ-point phonons with their ground state, unfinished (72 atoms, 16 k-points, spin-polarised): 5.4 h on 16 vCPUs (Intel Xeon)."]}}